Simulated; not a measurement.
{"formula": "Sr2H3I", "space_group": "P-3m1", "property": "infrared spectrum", "method": {"name": "r²SCAN, from the harmonic vibrations at Γ and the Born charges", "program": "dft", "known_error": "In our tests of r²SCAN on 200 measured infrared and Raman lines of 41 crystals, half of the frequencies were within 1.6% and nine in ten within 7%, soft ones worst, but no intensity was compared with a measurement."}, "notes": ["By symmetry, the optical modes are 2A1g + 2Eg, seen in Raman spectra alone; and 3A2u + 3Eu, seen in infrared spectra alone.", "Only a few kinds of bond are examined in naming a mode's motion, so it may also stretch others.", "The lines are at their harmonic, transverse frequencies. Stability away from Γ wasn't calculated. Intensities are areas, averaged over directions and for a mole of the formula as it's written. A relative one has the largest as 100, and is null where symmetry forbids the line. Brackets give the direction of the field that is absorbed. Only the main shares of the kinetic energy are given.", "The values leave out spin–orbit coupling.", "The remaining notes are on the crystal's structure and ground state.", "The gap in r²SCAN is typically 20 to 30% too narrow, by our tests."], "structure": {"cell": {"a": 4.237, "c": 7.672}, "sites": [["Sr", "2d", "1/3", "2/3", 0.1785], ["H", "1a", 0, 0, 0], ["H", "2d", "1/3", "2/3", 0.8568], ["I", "1b", 0, 0, 0.5]], "relaxed_in": "r²SCAN", "starting_structure": "a calculated one from the Materials Project"}, "values": {"infrared_active_lines": 6, "strongest_line_cm-1": 474, "its_intensity_km_per_mol": 6464, "total_intensity_km_per_mol": 10907, "highest_polar_longitudinal_frequency_cm-1": 1024, "lines": [{"frequency_cm-1": 73, "symmetry": "Eu (⊥ c)", "relative_intensity": 0, "raman_active": false, "kinetic_energy": "I 58%, Sr 41%"}, {"frequency_cm-1": 94, "symmetry": "Eg", "relative_intensity": null, "raman_active": true, "kinetic_energy": "Sr 100%"}, {"frequency_cm-1": 103, "symmetry": "A2u (∥ c)", "relative_intensity": 1, "raman_active": false, "kinetic_energy": "I 58%, Sr 42%"}, {"frequency_cm-1": 167, "symmetry": "A1g", "relative_intensity": null, "raman_active": true, "kinetic_energy": "Sr 100%"}, {"frequency_cm-1": 474, "symmetry": "Eu (⊥ c)", "relative_intensity": 100, "raman_active": false, "kinetic_energy": "H 99%", "motion": "stretches Sr–H"}, {"frequency_cm-1": 645, "symmetry": "A2u (∥ c)", "relative_intensity": 10, "raman_active": false, "kinetic_energy": "H 100%", "motion": "stretches Sr–H"}, {"frequency_cm-1": 802, "symmetry": "A2u (∥ c)", "relative_intensity": 35, "raman_active": false, "kinetic_energy": "H 99%"}, {"frequency_cm-1": 817, "symmetry": "A1g", "relative_intensity": null, "raman_active": true, "kinetic_energy": "H 100%"}, {"frequency_cm-1": 915, "symmetry": "Eg", "relative_intensity": null, "raman_active": true, "kinetic_energy": "H 100%", "motion": "stretches Sr–H"}, {"frequency_cm-1": 964, "symmetry": "Eu (⊥ c)", "relative_intensity": 22, "raman_active": false, "kinetic_energy": "H 100%", "motion": "stretches Sr–H"}]}, "ground_state": {"method": "r²SCAN", "program": "dft", "energy_above_hull_meV_per_atom": 2, "magnetic_order": "none"}, "notes_on_the_results": {"notes": ["The Born charges, as means over directions and each element's atoms, are 2.24 for Sr, −1.10 for H and −1.20 for I."]}, "run_times": {"this_property": ["r²SCAN DFPT Γ-point phonons, permittivity and Born charges with their ground state (6 atoms, 81 k-points, 300-point k-mesh for the density and further k-points of its own for the field's response): 30 s on 4 vCPUs (AMD EPYC)."]}}